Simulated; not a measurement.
{"formula": "ScVO4", "space_group": "I4_1/amd", "property": "point defect", "of": {"defect": "Cr on Sc's site"}, "method": {"name": "HSE06 supercell at one k-point, with the atoms relaxed from where r²SCAN left them after a search in PBEsol, and corrected for its size, with r²SCAN's changes of energy in a larger supercell of 192 atoms", "program": "VASP 6.6.1, with our DFT code for the band gap and the permittivities, and pydefect 0.10.1 for the correction", "known_error": "Twelve levels of V to Ni in five semiconductors, none an oxide or halide, lay 0.2 eV too near the valence band on average and up to 0.75; those tests had no larger supercell and no relaxation in the hybrid."}, "notes": ["Charges from +3 to −1 were calculated, in a supercell of 72 atoms whose images lie 9.6 Å apart. There, at one mean-value k-point, away from Γ, VASP relaxed 28 defect structures with PBEsol, and then, with r²SCAN, the best at each charge that the defect held. A relaxation stops, often at its first step in the second functional, once it is predicted to gain under 4 meV more in the first or 8 meV in the second, and that gain is counted. One that runs out of steps may have up to 50 meV left. The size correction (after Kumagai and Oba) uses a static permittivity of 13 to 28 by axis.", "The remaining notes are on the crystal's structure and ground state.", "In our tests on thirteen oxides of pentavalent V, the gap in r²SCAN was from 13% narrower than the measured one to 30% wider, and more often wider."], "caution": "Some of these results are doubtful; see the notes after them.", "structure": {"origin_choice": 2, "cell": {"a": 6.781, "c": 6.116}, "sites": [["Sc", "4a", 0, 0.75, 0.125], ["V", "4b", 0, 0.25, 0.375], ["O", "16h", 0, 0.0571, 0.197]], "relaxed_in": "r²SCAN", "starting_structure": "a measured one from the Crystallography Open Database"}, "values": {"stable_charges": null, "transition_levels": null}, "ground_state": {"method": "r²SCAN", "program": "our DFT code", "energy_above_hull_meV_per_atom": 0, "magnetic_order": "none"}, "notes_on_the_results": {"notes": ["VASP then relaxed the perfect cell and five of the defect's structures in HSE06, on the same lattice. The perfect cell's atoms moved by up to 0.01 Å, which gained 0.13 eV, and the defect's structures were given the same moves beforehand. The valence-band top is the perfect cell's highest level, moved by r²SCAN's step from its k-point to the true top. The gap of 4.24 eV is HSE06's by our DFT code on r²SCAN's structure, plus the 0.08 eV by which relaxing widened it at the cell's k-point.", "With r²SCAN, VASP also relaxed the states that are stable or nearly so in a larger supercell, of 192 atoms whose images lie 13.6 Å apart, and corrected them likewise. That changed their energies by +0.20 eV at +3, +0.19 eV at +2, +0.10 eV at +1, +0.04 eV at 0 and +0.01 eV at −1. HSE06 wasn't run in that cell, and its energies at those charges are given the same changes.", "Its levels in HSE06 aren't settled, since not every run finished soundly.", "Counting from the valence-band top, the study from r²SCAN's energies, in HSE06's gap of 4.16 eV on r²SCAN's structure, has (+3/+2) at 0.30 eV; (+2/+1) at 0.90 eV; (+1/0) at 1.31 eV; (0/−1) at 3.75 eV.", "These further numbers aren't settled. By HSE06's own states, at +2, +1, 0 and −1, (+2/+1) lies 0.46 eV above the valence-band top, (+1/0) lies 0.94 eV above the valence-band top and (0/−1) lies 0.74 eV below the conduction-band bottom."]}, "run_times": {"this_property": ["Our DFT code, r²SCAN single point (12 atoms, 4×4×4 k-mesh): 4 s on 4 vCPUs (Intel Xeon).", "Our DFT code, HSE06 single point (12 atoms, 32 k-points): 7 s on 16 vCPUs (AMD EPYC).", "Our DFT code, r²SCAN single point with band energies (12 atoms, 5×5×5 k-mesh, bands at 4 k-points): 4 s on 4 vCPUs (Intel Xeon).", "Our DFT code, r²SCAN DFPT Γ-point phonons, permittivity and Born charges with their ground state (12 atoms, 4×4×4 k-mesh, further k-points of its own for the field's response): 4 s on one H100 GPU.", "pydefect, finite-size charge corrections, 30 runs: 2 to 6 s each on 4 vCPUs, summing to 77 s.", "Its runs, timed or not, include those on the perfect crystal, and the semilocal search for the defect's structures."]}}